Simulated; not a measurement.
{"formula": "CrFeIr", "space_group": "P-6m2", "property": "electric field gradients and quadrupole couplings", "method": {"name": "r²SCAN", "program": "dft", "known_error": "These runs use the DFT code's usual PAW data, as the ground state did."}, "notes": ["The gradients are for atoms at rest. Vzz is the tensor's principal value of largest size. A coupling is the size of eQVzz/h, for the isotope's tabulated quadrupole moment Q (Stone, IAEA, INDC(NDS)-0833, 2021).", "Spin–orbit coupling is left out, which can move the gradients at and beside Ir. In our tests it moved some heavy elements' by next to nothing, and Bi's in Bi₂Se₃ by over half.", "The gradients are those of the magnetic state, whose order, uneven filling of the orbitals or slight distortion can give a site a gradient or an asymmetry that the structure's symmetry forbids. Where it makes a site's atoms differ, the largest is given. An NQR line leaves out the hyperfine field of that order, which would split it.", "The remaining notes are on the crystal's structure and ground state.", "r²SCAN puts the magnetic metals Cr, Fe and Co too low in energy beside many of their compounds, so one that has been made can seem unstable, most of all where that element is among its competing phases.", "r²SCAN can give a metal moments that are too large, or that the real one lacks, and can choose the wrong order.", "r²SCAN's large moments on Cr made several metals' volumes over 5% too large in our tests."], "caution": "Some of these results are doubtful; see the notes after them.", "values": {"sites": {"Cr": {"Vzz_1e21_V_per_m2": 4.02, "asymmetry": 0.0, "isotope": "53Cr", "quadrupole_coupling_size_MHz": 14.6, "highest_NQR_line_MHz": 7.29}, "Fe": {"Vzz_1e21_V_per_m2": 2.23, "asymmetry": 0.0}, "Ir": {"Vzz_1e21_V_per_m2": -19.1, "asymmetry": 0.0, "Vzz_axis": "along c (towards a neighbouring Ir)", "isotope": "191Ir", "quadrupole_coupling_size_MHz": 376, "highest_NQR_line_MHz": 188}}}, "structure": {"cell": {"a": 4.137, "c": 2.636}, "sites": [["Cr", "1a", 0, 0, 0], ["Fe", "1c", "1/3", "2/3", 0], ["Ir", "1f", "2/3", "1/3", 0.5]], "relaxed_in": "r²SCAN", "starting_structure": "a calculated one from the Alexandria database"}, "ground_state": {"method": "r²SCAN", "program": "dft", "energy_above_hull_meV_per_atom": 88, "magnetic_order": "antiferromagnetic"}, "notes_on_the_results": {"notes": ["By Löwdin's projections in the DFT code, Ir's d orbitals hold 8.03 electrons, and dxy + dx²−y² − (dxz + dyz)/2 − dz² is +0.08, with z along the axis of Vzz. These counts move charge from anions to cations, so they compare only between sites with like neighbours, and to about 0.03 electron. A positive imbalance makes Vzz more positive, but uneven p orbitals, which aren't counted, often outweigh it.", "The gradient at Ir is less sure than the known error says.", "At Cr and Fe, a coarser mesh of k-points may change the gradient by up to a quarter, or by 0.04 × 10²¹ V/m² where it is small."]}, "run_times": {"this_property": ["r²SCAN single point with electric field gradients (6 atoms, 6,400 k-points, spin-polarised): 3.9 min on 4 vCPUs (Intel Xeon).", "r²SCAN single point with electric field gradients on a coarser k-mesh as a check (6 atoms, 2,700 k-points, spin-polarised): 1.7 min on 4 vCPUs (Intel Xeon).", "r²SCAN single point (6 atoms, 1,440 k-points, spin-polarised): 51 s on 4 vCPUs (AMD EPYC).", "Together these used 26 vCPU-minutes."]}}